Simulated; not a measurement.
{"guest": "C", "face": "Ta(110)", "about": "C on the face and between the atoms under it. That bears on whether it gathers at the face of a growing film of Ta, or is buried in it.", "coverage": "1 C atom in the cell, or 1.6 on each nm²", "method": "Plane-wave PAW DFT in VASP 6.6.1, with its usual datasets at 450 eV. rev-vdW-DF2 made the structures, from the proposals of the learned potential PET-MAD. RPBE, BEEF-vdW and r²SCAN+rVV10 are single points on those, with all lengths scaled to each one's own lattice. The face is an ideal one, in a small cell with no other defect, and energies are electronic unless they say otherwise. The slab is Ta48, 11.6 Å thick with its lowest 16 atoms held, in a cell of 0.62 nm² by 25.2 Å. Its k-mesh is 3×3 for structures and 4×4 shifted for energies, which are extrapolated from a Gaussian smearing of 0.2 eV, and have a dipole correction. The slab's runs have no spin, and each state was tested for a magnet from one start in rev-vdW-DF2. Against rev-vdW-DF2's, lengths are +1.2% in RPBE, +0.7% in BEEF-vdW, +0.1% in r²SCAN+rVV10. A depth is measured from the surface that a ball of radius 4 Å traces as it rolls over the film's nuclei. An atom is on the face where that is negative, shallow down to 2.15 Å, and deep from there to 4.3 Å.", "search": "PET-MAD relaxed 62 starts of the atom, on the face and under it, and found 5 minima that leave the other atoms on their sites. DFT relaxed the lowest few of each zone. A zone's state is the lowest that ended there. Any structure in which whole planes of the film had slid was set aside, even if lower, since these values are for the unfaulted film. PET-MAD then tried 6 bands between near minima, and 48 pushes of the atom. A top is the highest saddle that DFT converged on the lowest route that was found between two states, and was followed down on both sides. A route may begin at any site on the face whose depth is less than −0.8 Å, since moves along the face are taken to be easier. A lower state or route may exist, and a hop this near the face needn't have the bulk's barrier. Last, as a test, each buried state with a film atom over 0.6 Å off its clean site was shaken at random, by about 0.08 Å an atom, and relaxed again. One such shake can miss an unstable state.", "known_errors": ["Our check against measurements, mostly quoted ones, had only lone atoms in pure metals, with no halogen and only two on a lattice site. It added the interstitials' zero-point energies. For the deepest H's energy against the enthalpy of solution in the bulk, in 14 cases (H), rev-vdW-DF2 was off by a mean 0.11 eV (24% of their mean size), and by 21% in the changes between them, which met our mark. The first figure is 42% in RPBE, 52% in BEEF-vdW and 23% in r²SCAN+rVV10. For the face's state against the deepest, beside the enthalpy of segregation, in 15 cases (C, S, Si and H), rev-vdW-DF2 was off by a mean 0.29 eV (23% of their mean size), and by 56% in the changes between them, which missed our mark. The first figure is 25% in RPBE, 25% in BEEF-vdW and 30% in r²SCAN+rVV10. Those on a lattice site were off by 0.70 eV (50%) and 0.75 eV (79%), against measurements that we had marked beforehand as weak.", "For the barriers against measured ones, most of which are of diffusion in the bulk and were set beside the inner hop's, in 15 cases (C, H, N and O), rev-vdW-DF2 was off by a mean 0.24 eV (18% of their mean size), and by 34% in the changes between them, which missed our mark. The first figure is 17% in RPBE, 19% in BEEF-vdW and 19% in r²SCAN+rVV10.", "In random samples, the differences between a case's states and tops moved by a mean 0.01 eV (1% of their mean size) and at most 0.10 eV, in 174 cases, with two more k-points each way in rev-vdW-DF2. Lone atoms' formation energies then moved by a mean 0.01 eV (1% of their mean size) and at most 0.14 eV, in 171 cases. The Bader charges' grid wasn't tested.", "Our DFT code, a second code with its own datasets, differed on the energies between states and tops by a mean 0.02 eV (1% of their mean size) and at most 0.14 eV, in 122 cases, and in r²SCAN+rVV10 by a mean 0.02 eV (1% of their mean size) and at most 0.15 eV, in 122 cases. It didn't repeat the formation energies.", "On lattice sites, a larger slab moved those differences in rev-vdW-DF2 by a mean 0.11 eV (13% of their mean size) and at most 0.53 eV, in 18 cases, and the formation energies by a mean 0.09 eV (5% of their mean size) and at most 0.59 eV, in 20 cases.", "Between the atoms, a larger slab moved those differences in rev-vdW-DF2 by a mean 0.08 eV (4% of their mean size) and at most 0.37 eV, in 9 cases, and the formation energies by a mean 0.05 eV (4% of their mean size) and at most 0.20 eV, in 9 cases.", "With three times the starts, on the same potential, 1 of 119 states and 1 of 15 tops were new or over 0.05 eV lower."], "states": {"on the face": {"formation_energy_eV": {"from": "CH4 less 2 H2, in the gas", "rev-vdW-DF2": 0.07, "RPBE": 0.3, "BEEF-vdW": 0.12, "r²SCAN+rVV10": -0.04, "range": "0.34 eV, 257% of their mean size", "signs": "differ"}, "in_rev-vdW-DF2": {"depth_Å": -0.81, "height_over_the_clean_face's_outermost_atoms_Å": 0.33, "nearest_neighbours_Å": {"Ta": [2.05, 2.05, 2.21, 2.21]}, "bader_charge_e": -1.63, "largest_move_of_a_film_atom_Å": 0.39, "strain_energy_of_the_film_without_its_guests_on_the_structures_mesh_eV": 0.69, "wavenumbers_cm-1": "299 530 803", "it_and_its_neighbours_Å": "C 0.00 0.00 0.33; Ta 1.66 -1.17 0.07; Ta -1.66 1.17 0.07; Ta 1.26 1.78 0.00; Ta -1.26 -1.78 0.00"}}, "shallow": {"formation_energy_eV": {"from": "CH4 less 2 H2, in the gas", "rev-vdW-DF2": 0.11, "RPBE": 0.45, "BEEF-vdW": 0.23, "r²SCAN+rVV10": 0.04, "range": "0.41 eV, 198% of their mean size", "signs": "agree"}, "energy_over_that_on_the_face_eV": {"rev-vdW-DF2": 0.04, "RPBE": 0.15, "BEEF-vdW": 0.12, "r²SCAN+rVV10": 0.08, "range": "0.11 eV, of values near zero", "signs": "agree"}, "in_rev-vdW-DF2": {"depth_Å": 0.77, "height_over_the_clean_face's_outermost_atoms_Å": -0.97, "nearest_neighbours_Å": {"Ta": [2.03, 2.1, 2.2, 2.2, 2.23, 2.23]}, "bader_charge_e": -1.79, "largest_move_of_a_film_atom_Å": 0.62, "strain_energy_of_the_film_without_its_guests_on_the_structures_mesh_eV": 1.15, "wavenumbers_cm-1": "567 591 784", "it_and_its_neighbours_Å": "C 0.00 0.00 -0.97; Ta 0.81 1.14 0.50; Ta -0.85 -1.20 -2.46; Ta -1.98 -0.09 -0.02; Ta 0.57 -1.90 -0.02; Ta 1.90 -0.05 -2.13; Ta -0.68 1.77 -2.13"}}, "deep": {"formation_energy_eV": {"from": "CH4 less 2 H2, in the gas", "rev-vdW-DF2": 0.04, "RPBE": 0.4, "BEEF-vdW": 0.18, "r²SCAN+rVV10": 0.02, "range": "0.38 eV, 238% of their mean size", "signs": "too near zero to tell"}, "energy_over_that_on_the_face_eV": {"rev-vdW-DF2": -0.03, "RPBE": 0.1, "BEEF-vdW": 0.06, "r²SCAN+rVV10": 0.05, "range": "0.13 eV, of values near zero", "signs": "too near zero to tell"}, "in_rev-vdW-DF2": {"depth_Å": 3.15, "height_over_the_clean_face's_outermost_atoms_Å": -3.37, "nearest_neighbours_Å": {"Ta": [2.06, 2.06, 2.21, 2.21, 2.23, 2.23]}, "bader_charge_e": -1.8, "largest_move_of_a_film_atom_Å": 0.51, "strain_energy_of_the_film_without_its_guests_on_the_structures_mesh_eV": 1.12, "wavenumbers_cm-1": "562 574 814", "it_and_its_neighbours_Å": "C 0.00 0.00 -3.37; Ta 0.86 1.21 -4.80; Ta -0.83 -1.18 -1.90; Ta -1.91 0.02 -4.49; Ta 0.66 -1.79 -4.49; Ta 1.91 -0.02 -2.22; Ta -0.66 1.80 -2.22"}}}, "barriers": {"rates": "By transition-state theory for one atom, at kT/h over the highest in free energy of the top and the two states, with no tunnelling or count of equivalent paths. Only that atom vibrates, harmonically and as in rev-vdW-DF2, with modes under 50 cm⁻¹ raised to that. At a top it has the two modes across its own motion.", "°C": [200, 300, 400], "from the face to the shallow state": {"route": "PET-MAD's route has 1 saddle.", "inward": {"barrier_eV": {"rev-vdW-DF2": 1.31, "RPBE": 1.35, "BEEF-vdW": 1.35, "r²SCAN+rVV10": 1.38, "range": "0.07 eV, 5% of their mean size"}, "rev-vdW-DF2_zero_point_change_to_the_top_eV": -0.03, "rev-vdW-DF2_prefactor_at_300_°C_per_s": "6.8e+12", "log10_rate_constant_per_s": {"rev-vdW-DF2": [-0.8, 1.6, 3.3], "RPBE": [-1.3, 1.2, 2.9], "BEEF-vdW": [-1.3, 1.2, 3.0], "r²SCAN+rVV10": [-1.6, 1.0, 2.8], "range": [0.8, 0.6, 0.5]}}, "outward": {"barrier_eV": {"rev-vdW-DF2": 1.26, "RPBE": 1.21, "BEEF-vdW": 1.23, "r²SCAN+rVV10": 1.3, "range": "0.09 eV, 7% of their mean size"}, "rev-vdW-DF2_zero_point_change_to_the_top_eV": -0.05, "rev-vdW-DF2_prefactor_at_300_°C_per_s": "1.0e+13", "log10_rate_constant_per_s": {"rev-vdW-DF2": [0.0, 2.3, 3.9], "RPBE": [0.6, 2.8, 4.4], "BEEF-vdW": [0.3, 2.6, 4.2], "r²SCAN+rVV10": [-0.4, 2.0, 3.7], "range": [1.0, 0.8, 0.7]}}, "top_in_rev-vdW-DF2": {"depth_Å": -0.08, "height_over_the_clean_face's_outermost_atoms_Å": -0.33, "nearest_neighbours_Å": {"Ta": [2.03, 2.04, 2.04, 2.15]}, "bader_charge_e": -1.56, "largest_move_of_a_film_atom_Å": 0.36, "strain_energy_of_the_film_without_its_guests_on_the_structures_mesh_eV": 0.81, "wavenumbers_cm-1": "552 613", "it_and_its_neighbours_Å": "C 0.00 0.00 -0.33; Ta 1.13 1.62 0.10; Ta 0.99 -1.73 0.09; Ta -1.96 0.36 0.09; Ta -0.44 -0.61 -2.35"}, "minima_on_its_two_sides_in_rev-vdW-DF2": {"outer": {"is": "on the face", "depth_Å": -0.77, "eV_against_the_top_on_the_structures_mesh": -1.39}, "inner": {"is": "shallow", "depth_Å": 0.76, "eV_against_the_top_on_the_structures_mesh": -1.32}}}, "from the shallow state to the deep state": {"route": "PET-MAD's route has 2 saddles, of which DFT tried the highest 2.", "inward": {"barrier_eV": {"rev-vdW-DF2": 1.87, "RPBE": 1.86, "BEEF-vdW": 1.87, "r²SCAN+rVV10": 1.99, "range": "0.13 eV, 7% of their mean size"}, "rev-vdW-DF2_zero_point_change_to_the_top_eV": -0.04, "rev-vdW-DF2_prefactor_at_300_°C_per_s": "9.2e+12", "log10_rate_constant_per_s": {"rev-vdW-DF2": [-6.6, -3.1, -0.7], "RPBE": [-6.5, -3.1, -0.7], "BEEF-vdW": [-6.6, -3.2, -0.7], "r²SCAN+rVV10": [-7.8, -4.2, -1.6], "range": [1.3, 1.1, 0.9]}}, "outward": {"barrier_eV": {"rev-vdW-DF2": 1.94, "RPBE": 1.91, "BEEF-vdW": 1.93, "r²SCAN+rVV10": 2.01, "range": "0.10 eV, 5% of their mean size"}, "rev-vdW-DF2_zero_point_change_to_the_top_eV": -0.04, "rev-vdW-DF2_prefactor_at_300_°C_per_s": "9.1e+12", "log10_rate_constant_per_s": {"rev-vdW-DF2": [-7.4, -3.8, -1.3], "RPBE": [-7.0, -3.5, -1.0], "BEEF-vdW": [-7.3, -3.7, -1.2], "r²SCAN+rVV10": [-8.1, -4.4, -1.8], "range": [1.1, 0.9, 0.8]}}, "top_in_rev-vdW-DF2": {"depth_Å": 2.59, "height_over_the_clean_face's_outermost_atoms_Å": -2.81, "nearest_neighbours_Å": {"Ta": [2.06, 2.06, 2.06, 2.08]}, "bader_charge_e": -1.6, "largest_move_of_a_film_atom_Å": 0.29, "strain_energy_of_the_film_without_its_guests_on_the_structures_mesh_eV": 1.04, "wavenumbers_cm-1": "650 676", "it_and_its_neighbours_Å": "C 0.00 0.00 -2.81; Ta -0.40 -0.57 -4.74; Ta 1.23 -1.53 -2.16; Ta -1.85 0.65 -2.16; Ta 1.12 1.59 -2.08"}, "minima_on_its_two_sides_in_rev-vdW-DF2": {"outer": {"is": "shallow", "depth_Å": 2.09, "eV_against_the_top_on_the_structures_mesh": -1.44}, "inner": {"is": "deep", "depth_Å": 3.15, "eV_against_the_top_on_the_structures_mesh": -1.96}}}}, "run_times": ["rev-vdW-DF2 single points on a crystal at several volumes in VASP (1 atoms): 398 s on 16 vCPUs (AMD EPYC).", "RPBE single points on a crystal at several volumes in VASP (1 atoms): 25 s on 16 vCPUs (AMD EPYC).", "BEEF-vdW single points on a crystal at several volumes in VASP (1 atoms): 386 s on 16 vCPUs (AMD EPYC).", "r²SCAN+rVV10 single points on a crystal at several volumes in VASP (1 atoms): 97 s on 16 vCPUs (AMD EPYC).", "a search with the learned potential PET-MAD, 6 runs (48 to 49 atoms): 16 to 633 s each on 16 vCPUs (AMD EPYC, Intel Xeon).", "rev-vdW-DF2 relaxation of a slab in VASP, with the learned potential PET-MAD choosing the steps, 8 runs (48 to 49 atoms): 384 to 1,085 s each on 16 vCPUs (AMD EPYC, Intel Xeon).", "rev-vdW-DF2 single point on a slab in VASP, with Bader's charges by critic2, 6 runs (48 to 49 atoms): 331 to 698 s each on 16 vCPUs (AMD EPYC, Intel Xeon).", "RPBE, BEEF-vdW and r²SCAN+rVV10 single points on a slab in VASP, 6 runs (48 to 49 atoms): 1,784 to 3,370 s each on 16 vCPUs (AMD EPYC, Intel Xeon).", "rev-vdW-DF2 test for spin in VASP (48 atoms): 1,242 s on 16 vCPUs (AMD EPYC).", "rev-vdW-DF2 test for spin, force constants of a guest, and single point without it in VASP, 5 runs (49 atoms): 2,189 to 5,648 s each on 16 vCPUs (AMD EPYC, Intel Xeon).", "rev-vdW-DF2 search for a saddle in VASP, with the learned potential PET-MAD choosing the steps, 3 runs (49 atoms): 1,024 to 1,529 s each on 16 vCPUs (AMD EPYC, Intel Xeon).", "rev-vdW-DF2 relaxations from a saddle's two sides in VASP, with the learned potential PET-MAD choosing the steps, 2 runs (49 atoms): 2,519 to 2,903 s each on 16 vCPUs (AMD EPYC, Intel Xeon).", "rev-vdW-DF2 relaxation of a molecule, and its single points in four functionals, in VASP, 2 runs (2 to 5 atoms): 132 to 153 s each on 16 vCPUs (AMD EPYC)."]}